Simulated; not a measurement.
{"material": "amorphous SiO₂/largely crystalline HfO₂ with an oxide layer of 75% Ge and 25% Mg", "family": "dipole layers between amorphous silica and largely crystalline hafnia", "design": {"dopant": "Mg", "codopant": "Ge", "share": 75}, "added_cations_1e14_per_cm2": {"Ge": 5.44, "Mg": 1.81}, "method": "Learned potentials made this structure. NEP89 quenched the two films, and PET-MAD relaxed them, and then, with every mass set to 25 u, melted the middle of the stack at 5000 K, held it at 3200 K for 4.5 ps, cooled it to 1400 K in 9 ps and then to 100 K, and relaxed it. r²SCAN at 500 eV (PAW, Γ point, dipole correction) then relaxed it for up to 12 steps, towards 0.12 eV/Å. Atoms tagged 0 stayed where the potentials put them, and those tagged 2 moved as one body. The undoped stacks' and crystalline oxides' values were calculated beforehand in the DFT code, with the same PAW files. A threshold shift is the vacuum step of a blank, which is the same stack with a layer of HfO₂, less this stack's.", "check_against_measurements": "This method missed its check: for six elements, differences between mean shifts were 0.32 V off, where 0.25 was allowed and predicting no change gives 0.44. That supports a large change's direction, and not its size. The other quantities are unchecked. No measured shift was compared for Ge.", "limits": "There is no silicon channel, gate metal or fixed charge, and the layer was put at the interface by hand. The potentials have no explicit long-range electrostatics. PET-MAD's energies favour large dipoles more than r²SCAN's do, so it probably exaggerates differences between layers. The slab's free faces can set its gap. The melt's height is fixed by an assumed volume for each oxide, which the added thickness mostly repeats.", "note": "This is one small glass. Its step scatters from glass to glass by 0.6 to 1.2 V, depending on the layer, so only the mean of many is a prediction. A state's shares are as the DFT code divides it among the atoms, and another division would give other shares.", "zero_of_the_shifts": "The blank only adds HfO₂ to HfO₂, which should shift nothing, yet its vacuum step lies 0.26 ± 0.05 V from that of the stack with no layer, for an unknown cause. So the zero of these shifts is unsure by about that much, and those from the blank were mostly more negative than the measured ones. This layer's mean shift is negative from the blank and positive from the stack with no layer, so the calculation doesn't show which way it moves a threshold.", "threshold_shift_of_all_cells_V": {"mean": -0.193, "standard_error": 0.07, "cells": 127, "mean_from_the_stack_with_no_layer": 0.063}, "r2SCAN": {"vacuum_step_hafnia_less_silica_eV": -1.446, "slab_gap_eV": 3.752, "highest_filled_state_shares": {"O": 0.95, "Si": 0.0, "Hf": 0.01, "Ge": 0.03, "Mg": 0.02}, "lowest_empty_state_shares": {"O": 0.61, "Si": 0.02, "Hf": 0.09, "Ge": 0.24, "Mg": 0.03}, "threshold_shift_V": -0.147, "largest_force_left_eV_per_angstrom": 0.119, "dopants": {"Ge": {"effective_coordination_number": 3.94, "oxygen_bond_angstrom": 1.75, "share_of_its_oxygens_on_Si": 0.21, "share_of_its_oxygens_on_Hf": 0.47}, "Mg": {"effective_coordination_number": 4.19, "oxygen_bond_angstrom": 2.042, "share_of_its_oxygens_on_Si": 0.0, "share_of_its_oxygens_on_Hf": 0.88}}, "Si_O_Si_bridges": 46, "oxygens_on_one_Si": 4, "O_O_bonds": 0}, "structure_from_the_learned_potentials": {"cell_angstrom": [10.5, 10.5, 29.0], "elements": "O O O Si O Si O Si O O O Si Si O Si O Si O O Si O O O Si Si O O O Si Si O Si O Si O Si O Si O Si O O Si O Si O O O O Si O O O O O O O O O O Si O Si O Si O O O O O Si O O O O O Hf O Hf Hf Hf Hf O O O O Hf O O Hf O O Hf O O Hf O O Hf O O O Hf O O O O Hf O Hf Hf O O O Hf O Hf O Hf O Hf O O Hf O O O O O O O O O O Hf Hf O Hf O Hf O O Hf O O Ge O O O Ge O Mg O O Mg Ge O O O O Ge O O Ge O Ge", "tags": "0001011001011100000101101101110001101010100110110100101011000011010100011111211122112121222222122211211121212212221112121112222121121121221221121111111111111111111111", "positions_angstrom": [[5.747, 2.725, 7.703], [1.735, 3.892, 5.734], [0.318, 4.396, 7.881], [6.239, 3.088, 9.192], [6.294, 5.914, 7.563], [3.371, 3.518, 10.324], [2.352, 4.413, 9.478], [0.259, 4.372, 6.254], [9.318, 0.576, 5.473], [8.33, 5.49, 12.182], [5.131, 6.697, 5.467], [9.809, 8.737, 11.206], [0.875, 5.025, 9.274], [0.722, 1.881, 12.078], [8.843, 1.992, 6.133], [10.344, 5.91, 5.85], [7.461, 5.685, 8.665], [9.013, 8.357, 6.113], [1.593, 8.544, 7.837], [6.784, 8.934, 11.062], [6.5, 4.325, 5.512], [5.695, 8.917, 9.857], [9.942, 10.01, 12.221], [5.953, 2.95, 6.114], [1.591, 8.115, 9.361], [6.586, 7.684, 12.117], [3.918, 0.04, 8.7], [10.355, 4.854, 10.555], [9.914, 5.673, 11.906], [4.285, 8.963, 9.056], [9.634, 3.344, 5.643], [9.035, 6.769, 6.315], [1.346, 0.962, 8.505], [2.316, 2.092, 11.862], [5.979, 2.335, 12.53], [6.416, 5.857, 5.934], [0.493, 8.975, 10.148], [2.049, 9.017, 6.354], [6.751, 1.846, 10.086], [10.226, 0.905, 8.536], [6.972, 6.26, 10.102], [4.352, 7.884, 7.806], [3.193, 3.701, 6.463], [1.13, 6.596, 9.284], [6.903, 6.123, 11.739], [0.735, 9.336, 5.497], [3.065, 8.384, 9.988], [5.831, 5.167, 12.528], [9.304, 1.963, 7.702], [6.985, 1.44, 11.651], [8.743, 6.346, 7.887], [9.842, 10.011, 7.809], [0.235, 5.06, 13.154], [4.4, 3.028, 5.55], [8.329, 8.784, 10.53], [3.531, 5.275, 6.944], [2.885, 3.662, 11.914], [4.92, 3.757, 9.927], [7.236, 1.981, 5.798], [2.794, 10.474, 6.462], [9.833, 9.723, 6.209], [7.792, 6.409, 5.359], [9.893, 1.048, 11.658], [8.514, 1.74, 12.157], [3.943, 6.858, 6.57], [9.762, 1.025, 10.057], [7.516, 4.09, 8.982], [10.123, 7.292, 11.873], [2.828, 7.73, 5.756], [3.059, 2.506, 7.585], [2.815, 0.906, 7.814], [6.66, 10.36, 11.826], [2.437, 0.385, 19.546], [1.162, 2.41, 17.731], [7.677, 5.135, 17.742], [9.255, 8.341, 16.245], [0.485, 5.633, 23.21], [1.502, 9.512, 16.371], [8.275, 3.711, 16.314], [0.604, 1.534, 19.515], [2.236, 8.298, 22.106], [7.484, 5.634, 23.21], [9.237, 2.318, 19.804], [7.12, 3.666, 14.765], [7.486, 6.886, 21.627], [5.787, 5.806, 16.223], [9.234, 8.297, 22.108], [5.73, 2.862, 20.0], [7.483, 4.162, 21.822], [5.732, 3.046, 22.112], [0.484, 9.412, 21.823], [9.233, 4.486, 23.638], [7.486, 0.382, 23.216], [7.482, 1.635, 21.635], [5.627, 0.387, 19.562], [0.485, 0.381, 23.217], [5.739, 9.734, 23.638], [2.234, 4.484, 23.64], [2.248, 4.193, 18.331], [2.24, 2.866, 19.974], [7.487, 9.415, 21.819], [5.666, 8.023, 20.011], [7.582, 6.336, 19.575], [3.66, 5.523, 17.694], [5.729, 1.678, 23.589], [9.269, 7.984, 19.94], [2.233, 6.926, 23.578], [0.407, 6.39, 19.552], [5.734, 6.929, 23.58], [3.983, 5.634, 23.208], [5.581, 4.458, 17.715], [3.981, 4.16, 21.82], [9.232, 9.733, 23.641], [9.236, 1.676, 23.589], [2.275, 9.343, 18.28], [7.767, 10.408, 18.473], [5.847, 9.249, 18.384], [2.232, 1.674, 23.591], [9.163, 9.026, 18.237], [5.732, 4.488, 23.634], [4.057, 1.632, 19.413], [5.662, 5.505, 19.422], [6.101, 9.065, 16.381], [2.232, 3.043, 22.115], [0.484, 6.885, 21.625], [3.985, 6.886, 21.625], [2.237, 9.732, 23.636], [6.999, 2.707, 17.608], [9.237, 6.927, 23.582], [9.176, 5.449, 15.568], [2.265, 8.088, 19.956], [0.484, 1.634, 21.633], [3.738, 8.4, 15.15], [4.043, 10.414, 17.502], [9.232, 3.046, 22.114], [3.927, 6.72, 19.543], [3.981, 1.635, 21.633], [5.737, 8.298, 22.106], [2.182, 1.573, 15.327], [3.987, 0.381, 23.216], [3.989, 9.414, 21.822], [1.403, 4.201, 15.556], [7.319, 1.707, 19.392], [0.484, 4.161, 21.823], [7.448, 7.766, 18.119], [0.505, 8.129, 16.163], [4.037, 2.993, 17.914], [2.282, 5.502, 19.889], [4.895, 0.707, 14.95], [3.671, 1.802, 14.424], [1.125, 6.898, 15.118], [7.57, 6.818, 16.346], [0.15, 10.309, 18.674], [3.986, 8.042, 18.014], [4.168, 6.878, 16.24], [0.927, 2.548, 15.993], [3.141, 1.181, 12.883], [9.721, 2.439, 15.779], [9.232, 5.41, 19.987], [4.358, 3.429, 14.444], [5.87, 3.734, 13.569], [0.535, 5.061, 18.048], [2.904, 1.929, 10.335], [4.564, 9.727, 15.814], [0.611, 7.769, 17.967], [0.278, 5.381, 14.869]]}, "structure_after_r2SCAN": {"cell_angstrom": [10.5, 10.5, 29.0], "elements": "O O O Si O Si O Si O O O Si Si O Si O Si O O Si O O O Si Si O O O Si Si O Si O Si O Si O Si O Si O O Si O Si O O O O Si O O O O O O O O O O Si O Si O Si O O O O O Si O O O O O Hf O Hf Hf Hf Hf O O O O Hf O O Hf O O Hf O O Hf O O Hf O O O Hf O O O O Hf O Hf Hf O O O Hf O Hf O Hf O Hf O O Hf O O O O O O O O O O Hf Hf O Hf O Hf O O Hf O O Ge O O O Ge O Mg O O Mg Ge O O O O Ge O O Ge O Ge", "tags": "0001011001011100000101101101110001101010100110110100101011000011010100011111211122112121222222122211211121212212221112121112222121121121221221121111111111111111111111", "positions_angstrom": [[5.747, 2.725, 7.703], [1.735, 3.892, 5.734], [0.318, 4.396, 7.881], [6.23, 3.101, 9.194], [6.294, 5.914, 7.563], [3.37, 3.53, 10.331], [2.349, 4.404, 9.466], [0.259, 4.372, 6.254], [9.318, 0.576, 5.473], [8.359, 5.535, 12.194], [5.131, 6.697, 5.467], [9.816, 8.789, 11.186], [0.875, 5.03, 9.278], [0.749, 1.896, 12.082], [8.843, 1.992, 6.133], [10.344, 5.91, 5.85], [7.461, 5.685, 8.665], [9.013, 8.357, 6.113], [1.593, 8.544, 7.837], [6.799, 8.984, 11.048], [6.5, 4.325, 5.512], [5.704, 8.941, 9.848], [9.95, 10.046, 12.216], [5.953, 2.95, 6.114], [1.598, 8.121, 9.362], [6.624, 7.732, 12.098], [3.918, 0.04, 8.7], [10.369, 4.878, 10.572], [9.94, 5.729, 11.908], [4.29, 8.966, 9.056], [9.634, 3.344, 5.643], [9.035, 6.769, 6.315], [1.346, 0.962, 8.505], [2.344, 2.116, 11.888], [6.018, 2.397, 12.54], [6.416, 5.857, 5.934], [0.509, 9.004, 10.134], [2.049, 9.017, 6.354], [6.743, 1.862, 10.088], [10.226, 0.905, 8.536], [7.011, 6.285, 10.095], [4.352, 7.884, 7.806], [3.193, 3.701, 6.463], [1.137, 6.602, 9.284], [6.941, 6.172, 11.73], [0.735, 9.336, 5.497], [3.074, 8.382, 9.987], [5.867, 5.222, 12.501], [9.304, 1.963, 7.702], [6.999, 1.48, 11.656], [8.743, 6.346, 7.887], [9.842, 10.011, 7.809], [0.293, 5.189, 13.17], [4.4, 3.028, 5.55], [8.339, 8.85, 10.503], [3.531, 5.275, 6.944], [2.877, 3.696, 11.912], [4.915, 3.779, 9.918], [7.236, 1.981, 5.798], [2.794, 10.474, 6.462], [9.833, 9.723, 6.209], [7.792, 6.409, 5.359], [9.911, 1.084, 11.66], [8.532, 1.782, 12.142], [3.943, 6.858, 6.57], [9.781, 1.044, 10.058], [7.516, 4.09, 8.982], [10.116, 7.345, 11.848], [2.828, 7.73, 5.756], [3.059, 2.506, 7.585], [2.815, 0.906, 7.814], [6.668, 10.401, 11.825], [2.71, 0.64, 19.625], [1.41, 2.715, 17.798], [7.968, 5.31, 17.859], [9.552, 8.603, 16.293], [0.785, 5.899, 23.268], [1.849, 9.708, 16.385], [8.392, 3.91, 16.284], [0.893, 1.79, 19.572], [2.536, 8.563, 22.164], [7.784, 5.9, 23.268], [9.526, 2.562, 19.873], [7.249, 3.772, 14.717], [7.786, 7.152, 21.685], [6.124, 5.975, 16.32], [9.534, 8.563, 22.166], [6.024, 3.134, 20.043], [7.783, 4.428, 21.881], [6.032, 3.312, 22.17], [0.784, 9.678, 21.881], [9.533, 4.752, 23.696], [7.786, 0.647, 23.274], [7.782, 1.901, 21.693], [5.916, 0.653, 19.629], [0.785, 0.646, 23.275], [6.039, 10.0, 23.696], [2.535, 4.75, 23.698], [2.551, 4.468, 18.414], [2.522, 3.121, 20.036], [7.787, 9.681, 21.877], [5.977, 8.297, 20.076], [7.898, 6.591, 19.639], [3.982, 5.779, 17.789], [6.03, 1.944, 23.647], [9.575, 8.256, 19.983], [2.533, 7.192, 23.636], [0.724, 6.67, 19.606], [6.034, 7.195, 23.638], [4.283, 5.899, 23.266], [5.869, 4.679, 17.877], [4.281, 4.426, 21.878], [9.532, 9.998, 23.699], [9.536, 1.942, 23.647], [2.552, 9.609, 18.332], [8.073, 10.657, 18.58], [6.159, 9.524, 18.455], [2.532, 1.94, 23.649], [9.463, 9.289, 18.274], [6.032, 4.754, 23.692], [4.332, 1.87, 19.477], [5.961, 5.785, 19.541], [6.406, 9.453, 16.46], [2.532, 3.309, 22.173], [0.784, 7.151, 21.683], [4.285, 7.152, 21.683], [2.537, 9.997, 23.694], [7.228, 2.909, 17.647], [9.537, 7.193, 23.64], [9.329, 5.658, 15.593], [2.554, 8.348, 19.998], [0.784, 1.899, 21.691], [4.099, 8.6, 15.229], [4.286, 10.684, 17.584], [9.532, 3.312, 22.172], [4.23, 6.992, 19.611], [4.282, 1.9, 21.691], [6.037, 8.563, 22.164], [2.268, 1.799, 15.367], [4.287, 0.647, 23.274], [4.289, 9.679, 21.88], [1.548, 4.441, 15.54], [7.614, 1.963, 19.454], [0.784, 4.426, 21.881], [7.744, 8.005, 18.158], [0.795, 8.367, 16.185], [4.31, 3.24, 17.995], [2.59, 5.761, 19.973], [5.02, 0.96, 14.992], [3.74, 1.966, 14.435], [1.268, 7.132, 15.06], [7.916, 6.969, 16.45], [0.458, 10.578, 18.676], [4.313, 8.301, 18.072], [4.535, 7.104, 16.335], [1.089, 2.826, 16.075], [3.179, 1.255, 12.943], [9.879, 2.666, 15.904], [9.56, 5.689, 20.049], [4.422, 3.59, 14.402], [5.958, 3.814, 13.564], [0.877, 5.38, 18.081], [2.933, 1.931, 10.362], [4.825, 9.985, 15.898], [0.908, 8.033, 17.997], [0.423, 5.61, 14.859]]}, "run_times": ["melt and quench of 2 cells with the learned potential PET-MAD, 64 runs (166 atoms): 1,960 to 6,501 s each on 4 vCPUs (AMD EPYC, Intel Xeon).", "r²SCAN relaxation, 128 runs (166 atoms): 92 to 930 s each on 16 vCPUs (AMD EPYC, Intel Xeon).", "HSE06 single point, 4 runs (166 atoms): 463 to 975 s each on 16 vCPUs (AMD EPYC, Intel Xeon)."]}